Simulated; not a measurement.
{"formula": "C7H9NO2", "space_group": "P-1", "property": "refractive index and optical absorption", "method": {"name": "r²SCAN+rVV10 by independent particles, moved to HSE06's gap, without excitons, local fields, phonons or spin–orbit coupling", "program": "dft", "known_error": "In our tests on three crystals of molecules or rare-gas atoms the refractive index was 6 to 9% too high, partly because their relaxed cells are denser than the measured ones."}, "notes": ["Local fields, which are strong in a molecule or a molecular ion, would lower the index most along its bonds, and can halve the birefringence, though they hardly changed a carbonate's.", "The onsets rest on HSE06's gap, which is too narrow in such crystals, and leave out excitons, which lower a real edge and so take back much of that error, or reverse it. In our two tests, that gap lay 0.3 and 0.4 eV above the measured edge of absorption.", "Coordinates of k are in the reciprocal axes of the conventional cell.", "The remaining notes are on the crystal's structure and ground state.", "In a crystal of molecules, the gap in r²SCAN+rVV10 was typically 35 to 45% narrower than by G₀W₀ in our tests."], "structure": {"cell": {"a": 6.735, "b": 6.958, "c": 7.304, "alpha": 79.25, "beta": 79.58, "gamma": 67.28}, "sites": [["C", "2i", 0.0086, 0.4115, 0.2722], ["C", "2i", 0.2505, 0.3175, 0.2279], ["C", "2i", 0.3114, 0.8389, 0.8711], ["C", "2i", 0.3854, 0.7856, 0.2094], ["C", "2i", 0.3864, 0.2564, 0.3676], ["C", "2i", 0.3905, 0.8238, 0.6831], ["C", "2i", 0.4574, 0.7741, 1.0026], ["H", "2i", 0.0378, 0.6238, 0.5774], ["H", "2i", 0.0665, 0.6574, 0.8048], ["H", "2i", 0.0909, 0.7807, 0.24], ["H", "2i", 0.1601, 0.3342, 0.8839], ["H", "2i", 0.1389, 0.9011, 0.9152], ["H", "2i", 0.2784, 0.8744, 0.5785], ["H", "2i", 0.3155, 0.2709, 0.5125], ["H", "2i", 0.4547, 0.6266, 0.2846], ["H", "2i", 0.4583, 0.8819, 0.2549], ["O", "2i", 0.0672, 0.3662, 0.7808], ["O", "2i", 0.16, 0.876, 0.2574], ["N", "2i", 0.3278, 0.3014, 0.0467]], "relaxed_in": "r²SCAN+rVV10", "starting_structure": "a measured one from the Crystallography Open Database"}, "values": {"refractive_index_at_long_wavelengths": 1.74, "electronic_permittivity": 3.03, "refractive_index_at_589_nm": 1.78, "refractive_index_at_589_nm_by_polarisation": {"at 8° from b": 1.57, "nearly perpendicular to the ab plane": 1.87, "at 24° from a": 1.88}, "birefringence_at_long_wavelengths": 0.278, "birefringence_at_589_nm": 0.309, "abbe_number": 29, "onset_of_direct_absorption_at_1_per_μm_eV": 4.82, "onset_above_band_gap_eV": 0.04, "onset_of_direct_absorption_at_10_per_μm_eV": 5.01, "direct_absorption_at_589_nm_per_μm": 0, "efficiency_of_an_ideal_solar_cell_0.5_μm_thick_by_direct_absorption_percent": 0.0}, "ground_state": {"method": "r²SCAN+rVV10", "program": "dft", "energy_above_hull_meV_per_atom": 190, "magnetic_order": "none"}, "notes_on_the_results": {"notes": ["Every transition is moved up by 0.87 eV, which makes the least direct gap 4.77 eV, as in HSE06. That is also its band gap.", "The transition across r²SCAN+rVV10's least direct gap, at the zone-boundary point k = (0.5, 0, 0), is forbidden or nearly so: its Kane energy 2|p|²/m is under 0.01 eV. The first transition at that point whose mean Kane energy is 1 eV or more lies 0.48 eV higher.", "Some polarisation reaches 1 per μm at 4.80 eV, and at 4.89 eV all of them do, a spread of 0.10 eV. The first polarisation lies at 46° from a and the last at 5° from b, 84° apart.", "Up to 12 eV, the mean ε₂, smoothed by 0.1 eV, has peaks of 2.7 at 5.3 eV, 3.6 at 5.9 eV and 3.7 at 6.4 eV.", "The remaining notes are on the crystal's structure and ground state.", "Its volume ends 8% smaller than in the measured structure from which it began. The calculation leaves out thermal and zero-point expansion."]}, "run_times": {"this_property": ["HSE06 single point with band energies (38 atoms, 3×3×3 k-mesh, bands at 8 k-points): 17 s on 16 vCPUs (AMD EPYC).", "r²SCAN+rVV10 single point with independent-particle optics (38 atoms, 64 k-points, 136 bands, k·p interpolation between the k-points): 30 s on 16 vCPUs (AMD EPYC).", "r²SCAN+rVV10 single point with independent-particle optics (38 atoms, 64 k-points, 1 k-point for the optics, 55 empty bands): 16 s on 16 vCPUs (AMD EPYC).", "Together these used 17 vCPU-minutes."]}}